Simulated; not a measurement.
{"formula": "K3Tl2AgI6", "space_group": "C2/m", "property": "relaxed structure and formation energy", "method": {"name": "r²SCAN+rVV10", "program": "our DFT code"}, "notes": ["The values with spin–orbit coupling rest on a further run, with no atom moved. All the others leave it out. In our tests on six compounds, our DFT code and VASP differed by 0.01 eV per atom on average in the coupling's effect on the formation energy.", "The hull is built from a list of measured and predicted phases of these elements, in the same method. Most of those were relaxed by a learned potential and then loosely by DFT, which in a few left the potential's cell as it was.", "In our tests the cohesive energies of 22 transition metals missed by 0.4 eV per atom on average, and a compound carries its elements' errors in proportion.", "Without spin–orbit coupling, which lowers free atoms of Tl, Pb, Bi and Po, the cohesive energy is too high.", "A label such as K1 counts that element's sites, in the structure's order.", "The formation energy is relative to bcc K, hcp Tl, fcc Ag and solid I₂.", "Our list of phases has no other structure of this formula, so none was compared.", "r²SCAN+rVV10 puts Cu's and Ag's filled d levels too high, so such a compound's gap is typically 1 to 2 eV too narrow, and can close.", "With spin–orbit coupling a gap in r²SCAN+rVV10 is usually too narrow, so it needn't be nearer the real one than the gap without."], "values": {"formation_energy_eV_per_atom": -1.09, "energy_above_hull_meV_per_atom": 51, "cohesive_energy_eV_per_atom": 2.7, "band_gap_eV": 3.43, "gap_is_direct": false, "least_direct_gap_eV": 3.47, "density_g_per_cm3": 4.84, "volume_Å3_per_atom": 39.86, "magnetic_order": "none", "formation_energy_with_spin_orbit_eV_per_atom": -1.053, "band_gap_with_spin_orbit_eV": 3.12, "least_direct_gap_with_spin_orbit_eV": 3.12, "dimensions_of_bonding": 3, "is_polar": false, "nearest_neighbours_Å": {"Ag–I": 3.15, "K–I": 3.42, "Tl–I": 3.44}, "neighbours": {"K1": "6 I (4 at 3.42 and 2 at 3.69 Å) [KI₆ octahedron, angles 82 to 98°]", "K2": "6 I (2 at 3.42, 2 at 3.48 and 2 at 3.57 Å) [KI₆ octahedron, angles 80 to 95°]", "Tl": "6 I (2 at 3.44, 2 at 3.45 and 2 at 3.47 Å) [TlI₆ octahedron, angles 79 to 96°]", "Ag": "6 I (4 at 3.15 and 2 at 3.16 Å) [AgI₆ octahedron]", "I1": "1 Ag at 3.16 Å, 2 Tl at 3.44 Å and 3 K (2 at 3.48 and 1 at 3.69 Å)", "I2": "1 Ag at 3.15 Å, 3 K (2 at 3.42 and 1 at 3.57 Å) and 2 Tl at 3.45 and 3.47 Å"}, "lowest_mixture_of_other_formulas": [{"formula": "KI", "space_group": "Fm-3m", "share_of_atoms": 0.5, "formation_energy_eV_per_atom": -1.693, "structure_is_from": "the Materials Project"}, {"formula": "Tl2AgI3", "space_group": "R-3", "share_of_atoms": 0.5, "formation_energy_eV_per_atom": -0.59, "structure_is_from": "the Materials Project"}], "energy_above_that_mixture_meV_per_atom": 51}, "structure": {"cell": {"a": 8.438, "b": 14.569, "c": 8.278, "beta": 109.93}, "sites": [["K", "2a", 0, 0, 0], ["K", "4g", 0, 0.3232, 0], ["Tl", "4h", 0, 0.1629, 0.5], ["Ag", "2d", 0, 0.5, 0.5], ["I", "4i", 0.2769, 0, 0.7386], ["I", "8j", 0.2296, 0.3465, 0.7324]], "relaxed_in": "r²SCAN+rVV10", "before_relaxation": {"source": "a calculated one from the Alexandria database", "space_group": "C2/m", "cell": {"a": 8.627, "b": 15.065, "c": 8.478, "beta": 109.23}, "sites": [["K", "2a", 0, 0, 0], ["K", "4g", 0, 0.3319, 0], ["Tl", "4h", 0, 0.1719, 0.5], ["Ag", "2d", 0, 0.5, 0.5], ["I", "4i", 0.2941, 0, 0.7036], ["I", "8j", 0.2482, 0.3386, 0.7502]]}}, "notes_on_the_results": {"notes": ["DFT reaches this structure both by itself and after a learned potential has taken the relaxation's first steps. No distortion of lower symmetry was looked for, except any that an order of spins or orbitals brings, so the crystal may be unstable against one.", "Through its 6 I, Tl shares edges with 3 Tl and 3 Ag. Through its 6 I, Ag shares edges with 6 Tl. That count leaves out K.", "No moments survive from a start with parallel spins.", "The band gap is indirect, from the zone-boundary point k = (0.5, 0.5, 0) to a point near k = (0, 0, 0.25). The least direct gap lies at the zone-boundary point k = (0, 0, 0.5). Here k is in the reciprocal axes of the conventional cell."], "on_the_method": {"known_error": "On compounds with a large volume per atom in our tests, it missed measured formation enthalpies by 0.06 eV per atom and volumes by 1.7% on average. Its competing phases and elements may have used any of our builds. Put on one zero, their energies agreed within 0.13 meV per atom in nine of ten, but about one magnetic run in fifty ended in another state."}}, "run_times": {"relaxation_and_ground_state": ["The learned potential PET-MAD, first guess at the structure, which DFT may not use (12 atoms): 12 s on 4 vCPUs (Intel Xeon).", "Our DFT code, r²SCAN+rVV10 single point, 2 runs (12 atoms): 17 s (18 k-points) and 34 s (3×3×3 k-mesh, spin-polarised) on 4 vCPUs (Intel Xeon).", "Our DFT code, r²SCAN+rVV10 single point (12 atoms, 3×3×3 k-mesh, spin-polarised): 7 s on 16 vCPUs (AMD EPYC).", "Our DFT code, r²SCAN+rVV10 relaxation, 3 runs (12 atoms): from 8 s (18 k-points, 6 steps) to 18 s (100 k-points, 2 steps) on 16 vCPUs, summing to 43 s.", "Our DFT code, r²SCAN+rVV10 single point with band energies, 2 runs (12 atoms, 3×3×3 k-mesh): 16 s (bands at 61 k-points) and 21 s (bands at 77 k-points) on 16 vCPUs (Intel Xeon).", "Our DFT code, r²SCAN+rVV10+SOC single point with band energies, 2 runs (12 atoms, 18 k-points): 19 s (bands at 11 k-points) and 29 s (with a search for the band edges over many further k-points) on 16 vCPUs (Intel Xeon).", "Together these used 40 vCPU-minutes."]}}